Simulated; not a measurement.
{"formula": "Sc3RuIn3Sn2", "space_group": "P-62m", "property": "relaxed structure and formation energy", "method": {"name": "r²SCAN", "program": "dft", "known_error": "On alloys and other crystals with few anions or none in our tests, it missed measured formation enthalpies by 0.05 eV per atom and volumes by 1.5% on average. Its competing phases and elements may have used any of our builds. Put on one zero, their energies agreed within 0.13 meV per atom in nine of ten, but about one magnetic run in fifty ended in another state."}, "notes": ["The values with spin–orbit coupling rest on a further run, with no atom moved. All the others leave it out.", "The hull is built from a list of measured and predicted phases of these elements, in the same method. Most of those were relaxed by a learned potential and then loosely by DFT, which in a few left the potential's cell as it was.", "In our tests the cohesive energies of 22 transition metals missed by 0.4 eV per atom on average, and a compound carries its elements' errors in proportion.", "The states at the Fermi level are averaged over about 0.1 eV.", "Our list of phases has no other structure of this formula, so none was compared.", "r²SCAN puts grey tin, the reference for Sn, about 0.1 eV per atom too far below white tin, the metal (against the real difference in Mehl et al., arXiv:2010.07168). So a metal's formation energy can be about 0.1 eV too high for each Sn atom, as our fit to measured intermetallics also finds, with a wide scatter. That changes its energy above the hull only where elemental Sn is a competing phase."], "structure": {"cell": {"a": 7.382, "c": 4.229}, "sites": [["Sc", "3f", 0.3809, 0, 0], ["Ru", "1a", 0, 0, 0], ["In", "3g", 0.7611, 0, 0.5], ["Sn", "2d", "1/3", "2/3", 0.5]], "relaxed_in": "r²SCAN", "before_relaxation": {"source": "a guess, made by putting other elements into a known structure and scaling its cell", "space_group": "P-62m", "cell": {"a": 7.209, "c": 4.441}, "sites": [["Sc", "3f", 0.4201, 0, 0], ["Ru", "1a", 0, 0, 0], ["In", "3g", 0.7694, 0, 0.5], ["Sn", "2d", "1/3", "2/3", 0.5]]}}, "values": {"formation_energy_eV_per_atom": -0.507, "energy_above_hull_meV_per_atom": 43, "cohesive_energy_eV_per_atom": 4.07, "band_gap_eV": 0.0, "states_at_fermi_level_per_eV_per_atom": 0.24, "unenhanced_sommerfeld_coefficient_mJ_per_K2_per_mol_of_atoms": 0.57, "density_g_per_cm3": 6.8, "volume_Å3_per_atom": 22.18, "magnetic_order": "none", "formation_energy_with_spin_orbit_eV_per_atom": -0.51, "band_gap_with_spin_orbit_eV": 0.0, "states_at_fermi_level_with_spin_orbit_per_eV_per_atom": 0.24, "dimensions_of_bonding": 3, "is_polar": false, "nearest_neighbours_Å": {"Ru–In": 2.75, "Sc–Ru": 2.81, "In–Sn": 2.87}, "neighbours": {"Sc": "1 Ru at 2.81 Å, 4 Sn at 3.13 Å and 6 In (4 at 3.24 and 2 at 3.51 Å)", "Ru": "6 In at 2.75 Å and 3 Sc at 2.81 Å", "In": "2 Ru at 2.75 Å, 2 Sn at 2.87 Å, 2 In at 3.05 Å and 6 Sc (4 at 3.24 and 2 at 3.51 Å) [distorted cuboctahedron]", "Sn": "3 In at 2.87 Å and 6 Sc at 3.13 Å"}, "shortest_distances_of_other_pairs_Å": {"Sc–Sc": 3.99}, "lowest_mixture_of_other_formulas": [{"formula": "ScIn3", "space_group": "Pm-3m", "share_of_atoms": 0.444, "formation_energy_eV_per_atom": -0.396, "structure_is_from": "the Materials Project"}, {"formula": "ScRuSn", "space_group": "I4/mmm", "share_of_atoms": 0.333, "formation_energy_eV_per_atom": -0.657, "structure_is_from": "OQMD"}, {"formula": "ScSn", "space_group": "I4_1/amd", "share_of_atoms": 0.222, "formation_energy_eV_per_atom": -0.695, "structure_is_by_analogy": true}], "energy_above_that_mixture_meV_per_atom": 43}, "notes_on_the_results": {"notes": ["DFT reaches this structure both by itself and after a learned potential has taken the relaxation's first steps. No distortion of lower symmetry was looked for, except any that an order of spins or orbitals brings, so the crystal may be unstable against one.", "The formation energy is relative to hcp Sc (ferromagnetic in r²SCAN, unlike the real metal; the moments lower that metal by about 40 meV per Sc atom), hcp Ru, tetragonal In and grey Sn.", "No lower state came from starting with parallel spins.", "Its electrons could fill whole bands, but these overlap the next by at least 0.70 eV."]}, "run_times": {"relaxation_and_ground_state": ["The learned potential PET-MAD, first guess at the structure, which DFT may not use (9 atoms): 12 s on 4 vCPUs (Intel Xeon).", "r²SCAN single point, 6 runs (9 atoms): from 11 s (225 k-points, light settings) to 21 s (588 k-points) on 4 vCPUs, summing to 1.7 min.", "r²SCAN relaxation, 2 runs (9 atoms, 5 steps): 18 s (96 k-points) and 23 s (225 k-points) on 4 vCPUs (AMD EPYC).", "r²SCAN single point with band energies, 2 runs (9 atoms, 243 k-points): 14 s (bands at 120 k-points) and 22 s (bands at 322 k-points) on 16 vCPUs (AMD EPYC).", "r²SCAN single point with band energies, 2 runs (9 atoms, 243 k-points): 11 s (bands at 6 k-points) and 15 s (bands at 23 k-points) on 4 vCPUs (Intel Xeon).", "r²SCAN single point with density of states (9 atoms, 112 k-points, 896-point k-mesh for the density of states): 22 s on 4 vCPUs (Intel Xeon).", "r²SCAN+SOC single point with density of states (9 atoms, 112 k-points, 896-point k-mesh for the density of states): 24 s on 16 vCPUs (AMD EPYC).", "Together these used 29 vCPU-minutes."]}}